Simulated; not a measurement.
{"formula": "HgCd2Te2Se", "space_group": "Cmc2_1", "property": "Seebeck coefficient against doping and temperature", "of": {"carriers": "holes"}, "method": {"name": "Boltzmann equation at a constant relaxation time, on r²SCAN's bands with spin–orbit coupling and without rVV10", "program": "The DFT code and BoltzTraP2 26.3.1", "known_error": "In our tests on 18 doped crystals with gaps under 1 eV in r²SCAN, it missed 76 measured coefficients by 24 μV/K in the median, and nine in ten by under 100."}, "notes": ["BoltzTraP2 interpolated the bands from 110 k-points that symmetry leaves distinct, and misses further points near the edges by about 1 meV.", "The undoped values hang on the gap, and the coefficient above all on the assumption that electrons and holes have the same relaxation time. At 300 K they hold only for a perfect crystal, since a real one's defects can outnumber so few carriers.", "Each mass is that of one parabolic band with as many holes and the same conductivity or Seebeck coefficient. Those are of the holes alone, and count the undoped crystal's own among them.", "The values without an axis are for grains of all orientations side by side.", "While one sign of carrier conducts, the coefficient depends on how the relaxation time changes with energy, and not on its length. The second set of values has scattering in proportion to the density of states, which in doped crystals missed measurements by more, nearly always falling short, and sometimes had the wrong sign.", "The highest power factor is sought among the dopings of 10¹⁷ to 10²¹ per cm³ that give the coefficient the carriers' own sign, and leave the Fermi level within 0.5 eV of the gap.", "Doping only moves the Fermi level in the static crystal's bands, which is crude at 10²¹ per cm³. Phonon drag and polarons are left out, and whether the crystal can be so doped or so heated isn't calculated.", "The remaining notes are on the crystal's structure and ground state.", "Without spin–orbit coupling, a narrow gap in r²SCAN+rVV10 of a compound of Sb, Te, Hg or Tl can be too wide as well as too narrow.", "With spin–orbit coupling a gap in r²SCAN+rVV10 is usually too narrow, so it needn't be nearer the real one than the gap without."], "caution": "Some of these results are doubtful; see the notes after them.", "structure": {"cell": {"a": 13.528, "b": 7.801, "c": 7.404}, "sites": [["Hg", "4a", 0, 0.1631, 0], ["Cd", "8b", 0.158, 0.3232, 0.4751], ["Te", "8b", 0.1656, 0.3336, 0.8561], ["Se", "4a", 0, 0.1575, 0.361]], "relaxed_in": "r²SCAN+rVV10", "starting_structure": "a calculated one from the Alexandria database"}, "values": {"net_doping_per_cm3": [1e+18, 1e+19, 1e+20, 1e+21], "seebeck_coefficient_microvolt_per_K": {"300 K": [464, 276, 119, 32], "600 K": [428, 376, 193, 61], "900 K": [-132, 356, 243, 87]}, "seebeck_coefficient_with_scattering_by_density_of_states_microvolt_per_K": {"300 K": [355, 180, 77, 13], "600 K": [-396, 231, 136, 23], "900 K": [-257, -275, 145, 36]}, "seebeck_coefficient_by_axis_microvolt_per_K": {"a": {"300 K": [474, 284, 121, 32], "600 K": [436, 381, 196, 60], "900 K": [-124, 362, 245, 86]}, "b": {"300 K": [438, 253, 111, 32], "600 K": [432, 364, 187, 61], "900 K": [-118, 355, 238, 86]}, "c": {"300 K": [496, 302, 126, 31], "600 K": [414, 387, 198, 62], "900 K": [-153, 351, 246, 91]}}, "conductivity_over_relaxation_time_1e18_per_ohm_m_s": {"300 K": [0.039, 0.38, 3.5, 29], "600 K": [0.04, 0.35, 3.3, 28], "900 K": [0.23, 0.36, 3.2, 27]}, "conductivity_over_relaxation_time_by_axis_1e18_per_ohm_m_s": {"a": {"300 K": [0.034, 0.34, 3.2, 28], "600 K": [0.037, 0.32, 3.1, 27], "900 K": [0.21, 0.34, 3.0, 26]}, "b": {"300 K": [0.052, 0.48, 3.8, 30], "600 K": [0.045, 0.39, 3.6, 29], "900 K": [0.24, 0.38, 3.4, 28]}, "c": {"300 K": [0.031, 0.32, 3.4, 29], "600 K": [0.039, 0.33, 3.3, 28], "900 K": [0.25, 0.35, 3.1, 27]}}, "undoped_seebeck_coefficient_microvolt_per_K": {"300 K": -616, "600 K": -309, "900 K": -209}, "undoped_seebeck_coefficient_with_scattering_by_density_of_states_microvolt_per_K": {"300 K": -715, "600 K": -341, "900 K": -221}, "undoped_seebeck_coefficient_by_axis_microvolt_per_K": {"a": {"300 K": -618, "600 K": -306, "900 K": -205}, "b": {"300 K": -568, "600 K": -296, "900 K": -201}, "c": {"300 K": -657, "600 K": -323, "900 K": -220}}, "undoped_conductivity_over_relaxation_time_1e18_per_ohm_m_s": {"300 K": 0.00024, "600 K": 0.046, "900 K": 0.32}, "undoped_conductivity_over_relaxation_time_by_axis_1e18_per_ohm_m_s": {"a": {"300 K": 0.00021, "600 K": 0.042, "900 K": 0.29}, "b": {"300 K": 0.00025, "600 K": 0.046, "900 K": 0.32}, "c": {"300 K": 0.00026, "600 K": 0.051, "900 K": 0.35}}, "undoped_carriers_of_each_sign_per_cm3": {"300 K": 500000000000000.0, "600 K": 1.2e+17, "900 K": 9.6e+17}, "fermi_level_below_the_valence_band_top_eV": {"300 K": [-0.07, 0.0, 0.09, 0.35], "600 K": [-0.2, -0.08, 0.06, 0.34], "900 K": [-0.33, -0.18, 0.01, 0.32]}, "conductivity_mass_in_electron_masses": {"300 K": [0.72, 0.75, 0.81, 0.96], "600 K": [0.81, 0.82, 0.85, 0.99], "900 K": [0.87, 0.87, 0.89, 1.0]}, "seebeck_mass_in_electron_masses": {"300 K": [0.79, 0.84, 0.96, 1.1], "600 K": [0.94, 0.94, 0.98, 1.0], "900 K": [0.98, 0.98, 1.0, 1.0]}, "highest_power_factor_over_relaxation_time_1e10_W_per_m_K2_s": {"300 K": 4.9, "600 K": 14, "900 K": 24}, "doping_at_that_power_factor_per_cm3": {"300 K": 9e+19, "600 K": 3e+20, "900 K": 4e+20}, "seebeck_coefficient_at_that_power_factor_microvolt_per_K": {"300 K": 123, "600 K": 128, "900 K": 142}, "gap_of_these_bands_eV": 0.43}, "ground_state": {"method": "r²SCAN+rVV10", "program": "dft", "energy_above_hull_meV_per_atom": 35, "magnetic_order": "none"}, "notes_on_the_results": {"notes": ["The undoped crystal's own electrons and holes change the coefficient by 10 μV/K or more up to 10¹⁸ per cm³ at 600 K and up to 10¹⁹ at 900 K, and the second set's often at heavier doping and lower temperature too. Those values, of which some even have their sign reversed, hang on the gap, and on giving electrons and holes the same relaxation time. r²SCAN usually makes a gap too narrow. HSE06 gives these bands a gap of 0.78 eV.", "The bands have a gap of 0.43 eV, against a gap of 0.62 eV without spin–orbit coupling.", "Within 0.3 eV of their top, the valence bands have maxima at Γ (one valley)."]}, "run_times": {"this_property": ["r²SCAN single point, 2 runs (12 atoms): 14 s (3×3×3 k-mesh) and 35 s (5×5×5 k-mesh) on 4 vCPUs (AMD EPYC).", "r²SCAN single point with band energies (12 atoms, 72 k-points, bands at 76 k-points): 23 s on 16 vCPUs (AMD EPYC).", "r²SCAN single point with band energies (12 atoms, 72 k-points, bands at 4 k-points): 23 s on 4 vCPUs (AMD EPYC).", "r²SCAN+SOC single point with band energies, 4 runs (12 atoms, 60 k-points): from 46 s (bands at 27 k-points) to 73 s (bands at 51 k-points) on 16 vCPUs (AMD EPYC), summing to 3.8 min.", "BoltzTraP2, band interpolation and Boltzmann transport (12 atoms, 14 bands, 110 irreducible k-points): 8 s on 4 vCPUs (Intel Xeon).", "BoltzTraP2, band interpolation and search for valleys (12 atoms, 14 bands, 110 irreducible k-points): 5 s on 4 vCPUs (Intel Xeon).", "Together these used 72 vCPU-minutes."]}}